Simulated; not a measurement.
{"formula": "CaPd6Au2", "space_group": "P4_2/mnm", "property": "band gap", "method": {"name": "HSE06, without phonons or spin–orbit coupling", "program": "dft", "known_error": "In our tests HSE06 closed several narrow gaps, of up to 0.3 eV, and an optical one of 0.75 eV. A zero can also be false where the real crystal has a lower symmetry."}, "structure": {"cell": {"a": 8.508, "c": 4.077}, "sites": [["Ca", "2a", 0, 0, 0], ["Pd", "4f", 0.3317, 0.3317, 0], ["Pd", "8i", 0.0032, 0.3376, 0], ["Au", "4g", 0.3256, 0.6744, 0]], "relaxed_in": "r²SCAN", "starting_structure": "a calculated one from the Alexandria database"}, "values": {"band_gap_eV": 0.0, "band_gap_with_spin_orbit_eV": null}, "ground_state": {"method": "r²SCAN", "program": "dft", "energy_above_hull_meV_per_atom": 15, "band_gap_eV": 0.0, "band_gap_with_spin_orbit_eV": 0.0, "magnetic_order": "none"}, "notes_on_the_results": {"notes": ["HSE06 with spin–orbit coupling wasn't run, since so plain a metal would have no gap with it either."]}, "run_times": {"this_property": ["HSE06 single point with band energies (18 atoms, 64 k-points, bands at 9 k-points): 3.0 min on 16 vCPUs (Intel Xeon)."]}}